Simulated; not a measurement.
{"formula": "C12H11ClN4O4", "space_group": "P-1", "property": "orbital make-up of the electronic states", "method": {"name": "r²SCAN+rVV10, with Löwdin's projections of the states", "program": "our DFT code", "known_error": "In our tests on 61 crystals, our DFT code and VASP agreed within 0.05 eV on a centre and 1 point on a share nine times in ten, but another choice of orbitals often changes a share by 10 to 60% of itself, and typically moves a centre by 0.1 eV, or by 0.3 for an early metal's d and 0.7 for a metal's p."}, "notes": ["Our DFT code projects the states on free atoms' orbitals, made orthogonal by Löwdin's method, and our own script averages over energy, so counts and shares are approximate.", "A shell's centre is the mean energy of the middle 80% of its filled states, over all its element's atoms, and its marks are the means around their 10% and 90% points. Its count includes its share of the bonds, so a formally empty shell has one too.", "Energies are from the valence-band top, and states are counted down to −12 eV. A shell may have gaps between its marks, so its centre is a mean and needn't be a level. Weight in a distant band can pull a mark far out, and the centre too.", "The shares of the highest filled and the lowest empty state are means over any states that are degenerate with them. Those within 0.3 eV can differ, since a flatter band nearby can outweigh that state.", "The rest of the states lies in shells that aren't named, such as most elements' outer s, or in no orbital, as between the atoms."], "caution": "Some of these results are doubtful; see the notes after them.", "values": {"filled_shells": {"C 2p": {"electrons_per_atom": 2.6, "centre_eV": -5.08, "lower_mark_eV": -9.4, "upper_mark_eV": -1.4}, "H 1s": {"electrons_per_atom": 0.6, "centre_eV": -6.01, "lower_mark_eV": -10.1, "upper_mark_eV": -3.3}, "O 2p": {"electrons_per_atom": 4.5, "centre_eV": -3.8, "lower_mark_eV": -8.5, "upper_mark_eV": -1.3}, "N 2p": {"electrons_per_atom": 3.4, "centre_eV": -5.12, "lower_mark_eV": -9.9, "upper_mark_eV": -0.8}, "Cl 3p": {"electrons_per_atom": 5.0, "centre_eV": -3.14, "lower_mark_eV": -6.5, "upper_mark_eV": -1.7}}, "shares_within_0.3_eV_of_the_valence_band_top_percent": {"N 2p": 64, "C 2p": 33, "Cl 3p": 1, "O 2p": 1, "the rest": 1}, "shares_within_0.3_eV_of_the_conduction_band_bottom_percent": {"O 2p": 42, "C 2p": 32, "N 2p": 23, "the rest": 3}, "shares_of_the_highest_filled_state_percent": {"N 2p": 63, "C 2p": 34, "Cl 3p": 1, "O 2p": 1, "H 1s": 1, "the rest": 1}, "shares_of_the_lowest_empty_state_percent": {"O 2p": 42, "C 2p": 32, "N 2p": 22, "the rest": 3}}, "structure": {"cell": {"a": 6.897, "b": 6.996, "c": 13.331, "alpha": 83.27, "beta": 79.15, "gamma": 86.91}, "sites": [["C", "2i", 0.0022, 0.0463, 0.2431], ["C", "2i", -0.0001, 0.1606, 0.5911], ["C", "2i", 0.0366, 0.3661, 0.8241], ["C", "2i", 0.0935, 0.2772, 0.9133], ["C", "2i", 0.0948, 0.7466, 0.4846], ["C", "2i", 0.1073, 0.9464, 0.3235], ["C", "2i", 0.1571, 0.5639, 0.1651], ["C", "2i", 0.2177, 0.6606, 0.9946], ["C", "2i", 0.2971, 0.7669, 0.4741], ["C", "2i", 0.2971, 0.1942, 0.9127], ["C", "2i", 0.3112, 0.9612, 0.3139], ["C", "2i", 0.4073, 0.8731, 0.3901], ["H", "2i", 0.0146, 0.6621, 0.5511], ["H", "2i", 0.0453, 0.1628, 0.0995], ["H", "2i", 0.1373, 0.3803, 0.7515], ["H", "2i", 0.1577, 0.1721, 0.5838], ["H", "2i", 0.2952, 0.0371, 0.9195], ["H", "2i", 0.2988, 0.7343, 0.8404], ["H", "2i", 0.3554, 0.2335, 0.9778], ["H", "2i", 0.3938, 0.0437, 0.2474], ["H", "2i", 0.3954, 0.2436, 0.8415], ["H", "2i", 0.4758, 0.5983, 0.9028], ["H", "2i", 0.4356, 0.1127, 0.6162], ["O", "2i", 0.1208, 0.095, 0.1556], ["O", "2i", 0.1771, 0.9218, 0.741], ["O", "2i", 0.3042, 0.5645, 0.6233], ["O", "2i", 0.4259, 0.2968, 0.4521], ["N", "2i", 0.0335, 0.7379, 0.9968], ["N", "2i", 0.2839, 0.5718, 0.0778], ["N", "2i", 0.3445, 0.6731, 0.9053], ["N", "2i", 0.3983, 0.6718, 0.5542], ["Cl", "2i", 0.2483, 0.46, 0.2719]], "relaxed_in": "r²SCAN+rVV10", "starting_structure": "a measured one from the Crystallography Open Database"}, "ground_state": {"method": "r²SCAN+rVV10", "program": "our DFT code", "energy_above_hull_meV_per_atom": 309, "magnetic_order": "none"}, "notes_on_the_results": {"notes": ["What a shell has below the lowest energy that is counted, as in the 2s bands of N, O and F, is left out, so its count can be short. That limit may run through a band here, so the marks and centres of H 1s may depend on it.", "The remaining notes are on the crystal's structure and ground state.", "Its volume ends 8% smaller than in the measured structure from which it began. The calculation leaves out thermal and zero-point expansion.", "In our tests on crystals of molecules, so narrow a gap in r²SCAN+rVV10 was typically 25 to 40% narrower than HSE06's, which may itself be too narrow."]}, "run_times": {"this_property": ["Our DFT code, r²SCAN+rVV10 single point with density of states (64 atoms, 48 k-points, 320-point k-mesh for the density of states): 2.0 min on 16 vCPUs (AMD EPYC)."]}}